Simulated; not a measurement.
{"formula": "LaPt2", "space_group": "Fd-3m", "property": "optical response and colour of a metal", "method": {"name": "r²SCAN", "program": "dft", "known_error": "In our tests on 21 metals, its reflectance near 633 nm missed the measured one by 4 percentage points in the median, but by 19 to 28 in copper, TiN and AuAl₂, and in an earlier test by 38 in VN."}, "notes": ["The spectrum is that of independent particles, without local fields or spin–orbit coupling. The free electrons' damping isn't calculated, but taken as 0.1 eV. The transitions between bands are smeared by 0.1 eV, and their lifetimes, which would smooth peaks and dips, are left out.", "A reflectance is a flat surface's at normal incidence, and the colour is that of its mirror reflection in daylight. They and ε are means over polarisations. The film is free-standing and has that mean ε, and the sunlight is AM1.5G. The sphere is far smaller than the wavelength, and a value for a range is a mean over photon energy. The dip is the lowest clear local minimum from 390 to 750 nm, and its place is only rough.", "r²SCAN misplaces the f levels of La, so the transitions from or to them are unreliable.", "The lowest plasmon is taken as the first energy at which ε₁ rises through zero with an ε₂ under 2, or under 5 if that zero is sharp. The strongest peak of energy loss can lie far higher. Over 8 eV ε₁ often grazes zero, so the plasmon can be many eV wide, and another zero could have counted. Its energy hasn't been tested against measurement."], "structure": {"origin_choice": 2, "cell": {"a": 7.823}, "sites": [["La", "8a", 0.125, 0.125, 0.125], ["Pt", "16d", 0.5, 0.5, 0.5]], "relaxed_in": "r²SCAN", "starting_structure": "a measured one from the Crystallography Open Database"}, "values": {"unscreened_plasma_energy_of_free_electrons_eV": 3.08, "lowest_plasmon_eV": 12.46, "interband_onset_eV": null, "reflectance_percent": {"450 nm": 53, "550 nm": 53, "633 nm": 60, "650 nm": 61}, "permittivity_at_633_nm": {"ε1": -3.5, "ε2": 24}, "dip_in_reflectance": {"wavelength_nm": 520, "reflectance_percent": 50}, "interband_ε2": {"0.5 eV": 75, "0.75 eV": 55, "1 eV": 50, "1.25 eV": 29, "1.5 eV": 28, "2 eV": 23, "3 eV": 18, "5 eV": 9.7}, "plasmonic_quality_−ε1/ε2_at_633_nm": 0.14, "colour_CIELAB": {"L*": 79, "a*": 5, "b*": 2, "C*": 6}, "sunlight_absorbed_by_an_opaque_piece_percent": 41, "daylight_through_a_10_nm_film_percent": 23, "absorption_of_a_small_sphere_in_water_um2_per_um3": {"400 to 700 nm": 13, "700 to 1350 nm": 4.2}, "mean_interband_ε2_from_800_to_2500_nm": 46}, "ground_state": {"method": "r²SCAN", "program": "dft", "energy_above_hull_meV_per_atom": 10, "magnetic_order": "none"}, "notes_on_the_results": {"notes": ["The mean ε₁ first rises through zero at 0.34 eV, but with an ε₂ of 89 that is too damped to count as a plasmon. The lowest zero that is sharp, or has little loss, is the plasmon at 12.46 eV.", "Up to 8 eV, the mean ε₂ of the transitions between bands has a local peak of 76 at 0.5 eV. It is already over 1 at 0.3 eV, the lowest energy that is looked at, so no onset is given. A clear window, in which it stays under 1 just above the plasmon, is looked for only where the plasmon lies under 5 eV.", "The absorption of a small sphere of it in water has no strong, clear peak between 0.5 and 5 eV, but rises to 53 μm² per μm³ by 5 eV. The sphere's plasmon needs ε₁ near −3.5 and a small ε₂."]}, "run_times": {"this_property": ["r²SCAN single point with independent-particle optics (6 atoms, 8×8×8 k-mesh, 79 empty bands): 2.4 min on 4 vCPUs (AMD EPYC)."]}}